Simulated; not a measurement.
{"formula": "Ba2IrAgN", "space_group": "P4/mmm", "property": "electric field gradients and quadrupole couplings", "method": {"name": "r²SCAN+rVV10", "program": "dft", "known_error": "These runs use's own PAW data, which differ from the ground state's."}, "notes": ["The gradients are for atoms at rest. Vzz is the tensor's principal value of largest size. A coupling is the size of eQVzz/h, for the isotope's tabulated quadrupole moment Q (Stone, IAEA, INDC(NDS)-0833, 2021).", "Spin–orbit coupling is left out, which can move the gradients at and beside Ir. In our tests it moved some heavy elements' by next to nothing, and Bi's in Bi₂Se₃ by over half."], "caution": "Some of these results are doubtful; see the notes after them.", "structure": {"cell": {"a": 5.758, "c": 3.763}, "sites": [["Ba", "2e", 0, 0.5, 0.5], ["Ir", "1a", 0, 0, 0], ["Ag", "1c", 0.5, 0.5, 0], ["N", "1b", 0, 0, 0.5]], "relaxed_in": "r²SCAN+rVV10", "starting_structure": "a calculated one from the Open Quantum Materials Database"}, "values": {"sites": {"Ba": {"Vzz_1e21_V_per_m2": -21.6, "asymmetry": 0.11, "isotope": "137Ba", "quadrupole_coupling_size_MHz": 123, "highest_NQR_line_MHz": 61.7}, "Ir": {"Vzz_1e21_V_per_m2": -58.0, "asymmetry": 0.0, "Vzz_axis": "along c (towards a neighbouring N)", "isotope": "191Ir", "quadrupole_coupling_size_MHz": 1145, "highest_NQR_line_MHz": 572}, "Ag": {"Vzz_1e21_V_per_m2": -3.05, "asymmetry": 0.0}, "N": {"Vzz_1e21_V_per_m2": -4.34, "asymmetry": 0.0, "isotope": "14N", "quadrupole_coupling_size_MHz": 2.15, "highest_NQR_line_MHz": 1.61}}}, "ground_state": {"method": "r²SCAN+rVV10", "program": "dft", "energy_above_hull_meV_per_atom": 0, "magnetic_order": "none"}, "notes_on_the_results": {"notes": ["By Löwdin's projections in the DFT code, Ir's d orbitals hold 7.74 electrons, and dxy + dx²−y² − (dxz + dyz)/2 − dz² is +0.90, with z along the axis of Vzz. These counts move charge from anions to cations, so they compare only between sites with like neighbours, and to about 0.03 electron. A positive imbalance makes Vzz more positive, but uneven p orbitals, which aren't counted, often outweigh it.", "The gradient at Ir is less sure than the known error says.", "At Ba, Ag and N, a coarser mesh of k-points may change the gradient by up to a quarter, or by 0.04 × 10²¹ V/m² where it is small."]}, "run_times": {"this_property": ["r²SCAN+rVV10 single point with electric field gradients (5 atoms, 2,940 k-points): 50 s on 4 vCPUs (Intel Xeon).", "r²SCAN+rVV10 single point with electric field gradients on a coarser k-mesh as a check (5 atoms, 1,536 k-points): 34 s on 4 vCPUs (Intel Xeon).", "r²SCAN+rVV10 single point (5 atoms, 648 k-points): 18 s on 4 vCPUs (AMD EPYC).", "Together these used 6.8 vCPU-minutes."]}}